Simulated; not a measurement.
{"formula": "ScInO3", "space_group": "R-3", "property": "point defect", "of": {"defect": "O vacancy"}, "method": {"name": "HSE06 supercell at one k-point, with the atoms held where r²SCAN left them after a search in PBEsol, and corrected for its size", "program": "VASP 6.6.1, with our DFT code for the band gap and the permittivities, and pydefect 0.10.1 for the correction", "known_error": "Seven anion vacancies' levels were 0.5 eV from measured ones on average."}, "notes": ["Charges from +2 to 0 were calculated, in a supercell of 60 atoms whose images lie 9.6 Å apart. There, at one mean-value k-point, away from Γ, VASP relaxed six defect structures with PBEsol, and then, with r²SCAN, the best at each charge that the defect held. A relaxation stops, often at its first step in the second functional, once it is predicted to gain under 4 meV more in the first or 8 meV in the second, and that gain is counted. One that runs out of steps may have up to 50 meV left. The size correction (after Kumagai and Oba) uses a static permittivity of 14.4 to 16.0 by axis.", "The remaining notes are on the crystal's structure and ground state.", "The gap in r²SCAN is typically 20 to 30% too narrow, by our tests."], "caution": "Some of these results are doubtful; see the notes after them.", "values": {"host_band_gap_eV": 4.88, "stable_charges": [2, 1, 0], "further_charges_may_be_stable": true, "transition_levels": [{"charges": "+2/+1", "above_valence_band_eV": 2.84, "below_conduction_band_eV": 2.04}, {"charges": "+1/0", "above_valence_band_eV": 2.87, "below_conduction_band_eV": 2.01}]}, "structure": {"cell": {"a": 5.418, "c": 14.408}, "sites": [["Sc", "6c", 0, 0, 0.1455], ["In", "6c", 0, 0, 0.3579], ["O", "18f", 0.0082, 0.3029, 0.7519]], "relaxed_in": "r²SCAN", "starting_structure": "a calculated one from the Open Quantum Materials Database"}, "ground_state": {"method": "r²SCAN", "program": "our DFT code", "energy_above_hull_meV_per_atom": 37, "magnetic_order": "none"}, "notes_on_the_results": {"notes": ["VASP then ran HSE06 on three of the defect's structures and on the perfect cell, with the atoms held. Those are the states that were stable in r²SCAN or might become so, and the hybrid hasn't tested any other charge. The valence-band top is the perfect cell's highest level, moved by r²SCAN's step from its k-point to the true top, and the gap of 4.9 eV is HSE06's by our DFT code.", "As the Fermi level rises through the gap, the defect's charge goes from +2 to +1, then 0. (+2/+1) lies 2.84 eV above the valence-band top and 2.04 eV below the conduction-band bottom. (+1/0) lies 2.87 eV above the valence-band top and 2.01 eV below the conduction-band bottom. No negative state was found to be stable in the gap.", "Counting from the valence-band top, the study from r²SCAN's energies, in the same gap, has (+2/+1) at 2.72 eV; (+1/0) at 2.82 eV.", "At a charge of +2, its 2 nearest Sc (at first 2.07 to 2.19 Å away) move about 0.25 Å outwards, and its 2 nearest In (at first 2.13 to 2.26 Å away) move about 0.2 Å outwards. At a charge of +1, with one unpaired electron and 33% of the atoms' spin on one In, its 2 nearest Sc (at first 2.07 to 2.19 Å away) move about 0.15 Å outwards, and its 2 nearest In (at first 2.13 to 2.26 Å away) move by under 0.05 Å on average. At a charge of 0, its 2 nearest Sc (at first 2.07 to 2.19 Å away) move about 0.1 Å outwards, and its 2 nearest In (at first 2.13 to 2.26 Å away) move by up to 0.4 Å inwards.", "No run was made at a negative charge, since the search stops where PBEsol shows no level of the defect's own for more electrons, so such a state isn't ruled out.", "The charge +1 is stable by only 0.02 eV, which is within this method's error, so it may not be stable at all. HSE06 often makes so wide a gap too narrow, by a few tenths of an eV or, in the widest, by over 2 eV, so levels may lie further from one edge or both than is given, and one just inside the true gap may be missed."]}, "run_times": {"this_property": ["Our DFT code, r²SCAN single point (10 atoms, 98 k-points): 6 s on 4 vCPUs (Intel Xeon 6975P-C).", "Our DFT code, HSE06 single point with band energies (10 atoms, 50 k-points, bands at 2 k-points): 25 s on 16 vCPUs (AMD EPYC).", "Our DFT code, r²SCAN single point with band energies (10 atoms, 196 k-points, bands at 4 k-points): 4 s on 4 vCPUs (AMD EPYC 9R45).", "Our DFT code, r²SCAN DFPT Γ-point phonons, permittivity and Born charges with their ground state (10 atoms, 98 k-points, further k-points of its own for the field's response): 34 s on 4 vCPUs (Intel Xeon Platinum 8488C).", "pydefect, finite-size charge corrections, 8 runs: 2 to 4 s each on 4 vCPUs (AMD EPYC), summing to 21 s.", "Its runs, timed or not, include those on the perfect crystal, and the semilocal search for the defect's structures."]}}